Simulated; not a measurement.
{"formula": "Li4PdSn", "space_group": "Cmcm", "property": "relaxed structure and formation energy", "method": {"name": "r²SCAN", "program": "dft", "known_error": "On alloys and other crystals with few anions or none in our tests, it missed measured formation enthalpies by 0.05 eV per atom and volumes by 1.5% on average. Its competing phases and elements may have used any of our builds. Put on one zero, their energies agreed within 0.13 meV per atom in nine of ten, but about one magnetic run in fifty ended in another state."}, "notes": ["A learned potential took the relaxation's first steps, and DFT finished it. No distortion of lower symmetry was looked for, except any that an order of spins or orbitals brings, so the crystal may be unstable against one.", "The values with spin–orbit coupling rest on a further run, with no atom moved. All the others leave it out.", "The hull is built from a list of measured and predicted phases of these elements, in the same method. Most of those were relaxed by a learned potential and then loosely by DFT, which in a few left the potential's cell as it was.", "In our tests the cohesive energies of 22 transition metals missed by 0.4 eV per atom on average, and a compound carries its elements' errors in proportion.", "The states at the Fermi level are averaged over about 0.1 eV.", "A label such as Li1 counts that element's sites, in the structure's order.", "The formation energy is relative to bcc Li, fcc Pd (ferromagnetic in r²SCAN, unlike the real metal; the moments lower that metal by about 10 meV per Pd atom) and grey Sn.", "Our list of phases has no other structure of this formula, so none was compared.", "r²SCAN puts grey tin, the reference for Sn, about 0.1 eV per atom too far below white tin, the metal (against the real difference in Mehl et al., arXiv:2010.07168). So a metal's formation energy can be about 0.1 eV too high for each Sn atom, as our fit to measured intermetallics also finds, with a wide scatter. That changes its energy above the hull only where elemental Sn is a competing phase."], "values": {"formation_energy_eV_per_atom": -0.447, "energy_above_hull_meV_per_atom": 3, "cohesive_energy_eV_per_atom": 2.72, "band_gap_eV": 0.0, "states_at_fermi_level_per_eV_per_atom": 0.25, "unenhanced_sommerfeld_coefficient_mJ_per_K2_per_mol_of_atoms": 0.6, "density_g_per_cm3": 4.41, "volume_Å3_per_atom": 15.87, "magnetic_order": "none", "formation_energy_with_spin_orbit_eV_per_atom": -0.446, "band_gap_with_spin_orbit_eV": 0.0, "states_at_fermi_level_with_spin_orbit_per_eV_per_atom": 0.26, "dimensions_of_bonding": 3, "is_polar": false, "nearest_neighbours_Å": {"Li–Li": 2.6, "Pd–Sn": 2.68}, "neighbours": {"Li1": "5 Li (2 at 2.60, 2 at 2.62 and 1 at 2.72 Å), 3 Pd (1 at 2.82 and 2 at 2.90 Å) and 3 Sn (1 at 2.97 and 2 at 2.99 Å)", "Li2": "5 Li at 2.62 to 2.70 Å, 3 Sn (1 at 2.90 and 2 at 2.92 Å) and 3 Pd (2 at 2.97 and 1 at 3.03 Å)", "Pd": "2 Sn at 2.68 Å and 12 Li at 2.82 to 3.03 Å", "Sn": "2 Pd at 2.68 Å and 12 Li at 2.90 to 2.99 Å"}, "lowest_mixture_of_other_formulas": [{"formula": "Li17Sn4", "space_group": "F-43m", "share_of_atoms": 0.412, "formation_energy_eV_per_atom": -0.391, "structure_is_from": "the Materials Project"}, {"formula": "Li2PdSn", "space_group": "F-43m", "share_of_atoms": 0.353, "formation_energy_eV_per_atom": -0.588, "structure_is_from": "the Materials Project"}, {"formula": "Li2Pd", "space_group": "C2/m", "share_of_atoms": 0.235, "formation_energy_eV_per_atom": -0.347, "structure_is_from": "Alexandria"}], "energy_above_that_mixture_meV_per_atom": 3}, "structure": {"cell": {"a": 5.349, "b": 15.668, "c": 4.544}, "sites": [["Li", "8g", 0.2453, 0.0401, 0.25], ["Li", "8g", 0.248, 0.2075, 0.25], ["Pd", "4c", 0, 0.8806, 0.25], ["Sn", "4c", 0, 0.3717, 0.25]], "relaxed_in": "r²SCAN", "before_relaxation": {"source": "a calculated one from the Alexandria database", "space_group": "Cmcm", "cell": {"a": 5.404, "b": 15.651, "c": 4.532}, "sites": [["Li", "8g", 0.2445, 0.0402, 0.25], ["Li", "8g", 0.2471, 0.2075, 0.25], ["Pd", "4c", 0, 0.8793, 0.25], ["Sn", "4c", 0, 0.3723, 0.25]]}}, "notes_on_the_results": {"notes": ["The Li₂Pd in the mixture lies 5 meV per atom below a measured form, which is in space group P6/mmm (COD 1538637).", "The relaxed crystal is itself among the listed phases, one from Alexandria.", "No moments survive from a start with parallel spins.", "Its electrons could fill whole bands, but these overlap the next by at least 1.79 eV."]}, "run_times": {"relaxation_and_ground_state": ["The learned potential PET-MAD, first guess at the structure, which DFT may not use (12 atoms): 12 s on 4 vCPUs (AMD EPYC).", "r²SCAN single point, 4 runs (12 atoms): from 6 s (200 k-points, light settings) to 27 s (448 k-points) on 4 vCPUs, summing to 51 s.", "r²SCAN relaxation, 2 runs (12 atoms): 18 s (448 k-points, 5 steps) and 19 s (224 k-points, 6 steps) on 4 vCPUs.", "r²SCAN single point with band energies (12 atoms, 240 k-points, bands at 202 k-points): 25 s on 4 vCPUs (Intel Xeon 6975P-C).", "r²SCAN single point with density of states (12 atoms, 96 k-points, 768-point k-mesh for the density of states): 16 s on 4 vCPUs (Intel Xeon 6975P-C).", "r²SCAN+SOC single point with density of states (12 atoms, 96 k-points, 768-point k-mesh for the density of states): 3 s on one H100 GPU.", "Together these used 9.4 vCPU-minutes and 3 s of an H100."]}}